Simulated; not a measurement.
{"material": "amorphous SiO₂/largely crystalline HfO₂ with an oxide layer of 75% Sn and 25% Mg", "family": "dipole layers between amorphous silica and largely crystalline hafnia", "design": {"dopant": "Sn", "codopant": "Mg", "share": 25}, "added_cations_1e14_per_cm2": {"Mg": 1.81, "Sn": 5.44}, "method": "Learned potentials made this structure. NEP89 quenched the two films, and PET-MAD relaxed them, and then, with every mass set to 25 u, melted the middle of the stack at 5000 K, held it at 3200 K for 4.5 ps, cooled it to 1400 K in 9 ps and then to 100 K, and relaxed it. r²SCAN at 500 eV (PAW, Γ point, dipole correction) then relaxed it for up to 12 steps, towards 0.12 eV/Å. Atoms tagged 0 stayed where the potentials put them, and those tagged 2 moved as one body. The undoped stacks' and crystalline oxides' values were calculated beforehand in the DFT code, with the same PAW files. A threshold shift is the vacuum step of a blank, which is the same stack with a layer of HfO₂, less this stack's.", "check_against_measurements": "This method missed its check: for six elements, differences between mean shifts were 0.32 V off, where 0.25 was allowed and predicting no change gives 0.44. That supports a large change's direction, and not its size. The other quantities are unchecked. No measured shift was compared for Sn.", "limits": "There is no silicon channel, gate metal or fixed charge, and the layer was put at the interface by hand. The potentials have no explicit long-range electrostatics. PET-MAD's energies favour large dipoles more than r²SCAN's do, so it probably exaggerates differences between layers. The slab's free faces can set its gap. The melt's height is fixed by an assumed volume for each oxide, which the added thickness mostly repeats.", "note": "This is one small glass. Its step scatters from glass to glass by 0.6 to 1.2 V, depending on the layer, so only the mean of many is a prediction. A state's shares are as the DFT code divides it among the atoms, and another division would give other shares.", "zero_of_the_shifts": "The blank only adds HfO₂ to HfO₂, which should shift nothing, yet its vacuum step lies 0.26 ± 0.05 V from that of the stack with no layer, for an unknown cause. So the zero of these shifts is unsure by about that much, and those from the blank were mostly more negative than the measured ones. This layer's mean shift is negative from the blank and positive from the stack with no layer, so the calculation doesn't show which way it moves a threshold.", "threshold_shift_of_all_cells_V": {"mean": -0.098, "standard_error": 0.077, "cells": 116, "mean_from_the_stack_with_no_layer": 0.179}, "r2SCAN": {"vacuum_step_hafnia_less_silica_eV": -1.896, "slab_gap_eV": 2.843, "highest_filled_state_shares": {"O": 0.94, "Si": 0.0, "Hf": 0.02, "Sn": 0.02, "Mg": 0.01}, "lowest_empty_state_shares": {"O": 0.59, "Si": 0.0, "Hf": 0.08, "Sn": 0.32, "Mg": 0.0}, "threshold_shift_V": 0.544, "largest_force_left_eV_per_angstrom": 0.784, "dopants": {"Mg": {"effective_coordination_number": 3.94, "oxygen_bond_angstrom": 2.001, "share_of_its_oxygens_on_Si": 0.57, "share_of_its_oxygens_on_Hf": 0.43}, "Sn": {"effective_coordination_number": 4.62, "oxygen_bond_angstrom": 2.015, "share_of_its_oxygens_on_Si": 0.13, "share_of_its_oxygens_on_Hf": 0.74}}, "Si_O_Si_bridges": 45, "oxygens_on_one_Si": 7, "O_O_bonds": 0}, "structure_from_the_learned_potentials": {"cell_angstrom": [10.5, 10.5, 29.0], "elements": "O O O O Si O O Si O Si O Si O O O O O Si Si O O Si Si Si O Si O O O Si O O O Si Si O O O Si O Si O O Si O Si O O Si O O O O O Si O O O O O O Si O Si Si O O O Si O O Si O O Hf O O O O O Hf O Hf Hf O O O Hf Hf O Hf Hf O O Hf Hf O O O O O O O O O Hf O O Hf Hf O O O O O O O Hf O O O Hf Hf Hf O Hf Hf O O O Hf O O O Hf O O O Hf O Hf O Hf O O Sn O O Sn Sn Mg O O O O Mg O Sn O Sn O O O O Sn O", "tags": "1110101011001110101010100111111101010000011100000000000110011100111100011122121222121121222221111111221212212122121121211121112222122112211121221111111111111111111111", "positions_angstrom": [[2.623, 5.515, 11.602], [7.802, 8.285, 9.817], [9.609, 1.953, 12.176], [5.884, 2.443, 5.657], [0.597, 1.558, 11.661], [0.564, 1.267, 5.572], [7.035, 2.156, 12.624], [8.22, 1.629, 8.457], [8.79, 5.942, 9.456], [4.049, 5.099, 10.842], [4.979, 0.571, 7.422], [3.121, 4.092, 7.84], [6.586, 8.736, 12.061], [0.404, 9.103, 9.862], [9.65, 5.872, 18.286], [8.508, 2.124, 5.417], [9.225, 9.097, 11.882], [9.2, 8.319, 6.034], [1.506, 8.186, 9.131], [8.0, 7.351, 5.428], [5.597, 1.002, 9.964], [5.835, 0.018, 8.675], [7.954, 8.235, 11.432], [1.862, 1.843, 8.934], [3.276, 1.653, 5.788], [4.33, 7.882, 9.187], [8.254, 1.947, 10.028], [3.498, 4.795, 9.285], [10.455, 5.33, 11.446], [1.256, 6.269, 11.205], [8.121, 4.129, 11.401], [1.297, 6.652, 9.62], [7.012, 6.582, 7.705], [8.898, 5.488, 11.018], [3.934, 6.487, 6.326], [2.981, 8.674, 9.6], [9.583, 1.3, 7.654], [5.411, 6.386, 5.632], [4.66, 1.943, 6.606], [0.157, 7.94, 5.385], [6.974, 6.236, 6.104], [0.896, 10.484, 11.995], [3.163, 1.693, 9.816], [8.223, 2.498, 11.559], [1.915, 0.639, 7.842], [9.534, 1.0, 6.05], [1.792, 3.168, 7.972], [2.84, 7.321, 5.467], [8.152, 7.243, 8.665], [7.395, 0.229, 8.269], [2.162, 9.77, 5.581], [4.149, 7.168, 7.768], [7.429, 4.682, 5.785], [3.195, 5.057, 6.552], [1.643, 8.293, 5.964], [5.238, 0.077, 14.35], [4.669, 6.818, 10.378], [9.048, 9.944, 5.783], [7.467, 2.858, 7.699], [3.962, 5.792, 19.187], [4.616, 3.352, 11.166], [3.961, 10.338, 13.339], [4.41, 3.12, 7.696], [1.981, 0.748, 6.197], [4.42, 1.761, 10.782], [0.672, 1.827, 10.043], [5.468, 9.002, 9.004], [4.184, 0.933, 12.145], [7.337, 3.072, 6.091], [9.196, 7.953, 7.637], [1.437, 8.235, 7.561], [0.29, 9.088, 11.492], [4.151, 8.948, 16.495], [0.479, 8.663, 19.987], [2.316, 0.552, 23.187], [0.563, 6.951, 23.612], [5.094, 5.407, 12.158], [2.319, 9.799, 21.603], [5.355, 0.721, 18.293], [5.816, 9.806, 21.6], [9.315, 0.554, 23.185], [5.816, 7.28, 21.8], [9.473, 10.013, 19.408], [5.816, 0.556, 23.184], [7.766, 8.597, 19.985], [5.905, 7.068, 14.358], [5.816, 2.03, 21.794], [5.746, 4.652, 19.364], [7.567, 8.393, 22.083], [7.566, 4.511, 23.556], [5.816, 5.806, 23.188], [0.567, 3.139, 22.085], [4.067, 4.51, 23.56], [9.77, 0.642, 17.53], [5.216, 7.423, 12.588], [9.138, 4.401, 19.503], [5.956, 6.046, 17.432], [4.073, 3.337, 20.004], [2.562, 0.258, 17.792], [6.191, 8.458, 18.065], [0.566, 4.509, 23.557], [9.316, 7.274, 21.791], [0.742, 0.688, 19.52], [7.569, 6.953, 23.61], [6.703, 1.231, 16.177], [7.567, 3.143, 22.083], [2.316, 7.272, 21.797], [8.151, 4.408, 15.034], [4.065, 8.391, 22.087], [7.83, 7.212, 18.239], [7.566, 9.761, 23.558], [0.564, 9.758, 23.554], [7.414, 3.264, 19.912], [2.316, 2.022, 21.796], [3.846, 8.803, 12.845], [4.138, 8.808, 19.774], [4.064, 6.952, 23.615], [4.37, 7.487, 17.81], [9.317, 2.025, 21.796], [5.363, 4.224, 14.874], [7.712, 0.615, 19.309], [2.51, 4.39, 19.51], [4.065, 3.142, 22.085], [3.795, 4.071, 16.131], [8.544, 10.107, 14.568], [2.192, 9.554, 19.37], [2.316, 5.802, 23.189], [5.815, 4.558, 21.602], [4.065, 1.702, 23.611], [4.067, 9.76, 23.56], [7.17, 2.055, 17.896], [7.565, 1.703, 23.609], [9.314, 9.802, 21.6], [2.659, 0.236, 14.208], [6.074, 9.834, 19.505], [9.317, 4.552, 21.599], [0.566, 1.7, 23.615], [3.694, 2.025, 15.93], [9.488, 4.947, 16.377], [7.454, 5.779, 19.621], [9.316, 5.805, 23.183], [1.022, 7.707, 11.995], [0.567, 8.388, 22.082], [2.318, 4.551, 21.604], [2.255, 7.864, 18.14], [1.13, 1.64, 17.676], [2.224, 3.47, 17.76], [8.25, 6.621, 16.312], [4.695, 0.36, 16.364], [2.069, 2.106, 14.428], [5.735, 3.705, 12.897], [9.151, 8.738, 17.786], [8.877, 3.382, 17.71], [0.611, 5.785, 15.755], [0.784, 8.85, 15.573], [7.098, 0.81, 14.222], [1.63, 2.425, 12.523], [1.689, 7.302, 16.294], [2.592, 3.995, 14.677], [6.649, 5.659, 15.449], [5.721, 3.459, 17.776], [8.163, 6.668, 11.874], [0.55, 3.691, 19.92], [3.392, 6.193, 16.414], [9.609, 9.754, 16.062], [0.624, 2.035, 15.776]]}, "structure_after_r2SCAN": {"cell_angstrom": [10.5, 10.5, 29.0], "elements": "O O O O Si O O Si O Si O Si O O O O O Si Si O O Si Si Si O Si O O O Si O O O Si Si O O O Si O Si O O Si O Si O O Si O O O O O Si O O O O O O Si O Si Si O O O Si O O Si O O Hf O O O O O Hf O Hf Hf O O O Hf Hf O Hf Hf O O Hf Hf O O O O O O O O O Hf O O Hf Hf O O O O O O O Hf O O O Hf Hf Hf O Hf Hf O O O Hf O O O Hf O O O Hf O Hf O Hf O O Sn O O Sn Sn Mg O O O O Mg O Sn O Sn O O O O Sn O", "tags": "1110101011001110101010100111111101010000011100000000000110011100111100011122121222121121222221111111221212212122121121211121112222122112211121221111111111111111111111", "positions_angstrom": [[2.62, 5.589, 11.586], [7.782, 8.298, 9.794], [9.659, 2.065, 12.186], [5.884, 2.443, 5.657], [0.621, 1.615, 11.644], [0.564, 1.267, 5.572], [7.055, 2.145, 12.52], [8.22, 1.629, 8.457], [8.796, 5.971, 9.487], [4.046, 5.149, 10.819], [4.979, 0.571, 7.422], [3.121, 4.092, 7.84], [6.562, 8.826, 11.999], [0.436, 9.198, 9.857], [9.998, 6.037, 17.941], [8.508, 2.124, 5.417], [9.219, 9.155, 11.808], [9.2, 8.319, 6.034], [1.499, 8.236, 9.127], [8.0, 7.351, 5.428], [5.612, 1.025, 9.944], [5.835, 0.018, 8.675], [7.938, 8.293, 11.402], [1.862, 1.843, 8.934], [3.276, 1.653, 5.788], [4.32, 7.908, 9.163], [8.311, 1.974, 10.013], [3.478, 4.822, 9.277], [10.439, 5.406, 11.501], [1.241, 6.337, 11.218], [8.103, 4.174, 11.394], [1.25, 6.714, 9.636], [7.012, 6.582, 7.705], [8.888, 5.545, 11.052], [3.934, 6.487, 6.326], [2.982, 8.704, 9.592], [9.583, 1.3, 7.654], [5.411, 6.386, 5.632], [4.66, 1.943, 6.606], [0.157, 7.94, 5.385], [6.974, 6.236, 6.104], [0.893, 10.548, 12.042], [3.162, 1.711, 9.821], [8.265, 2.54, 11.526], [1.915, 0.639, 7.842], [9.534, 1.0, 6.05], [1.792, 3.168, 7.972], [2.84, 7.321, 5.467], [8.152, 7.243, 8.665], [7.395, 0.229, 8.269], [2.162, 9.77, 5.581], [4.149, 7.168, 7.768], [7.429, 4.682, 5.785], [3.195, 5.057, 6.552], [1.643, 8.293, 5.964], [5.316, 0.066, 14.301], [4.668, 6.856, 10.354], [9.048, 9.944, 5.783], [7.467, 2.858, 7.699], [4.376, 6.021, 19.028], [4.66, 3.405, 11.105], [4.006, 10.41, 13.292], [4.41, 3.12, 7.696], [1.981, 0.748, 6.197], [4.449, 1.818, 10.738], [0.662, 1.817, 10.023], [5.469, 9.011, 9.001], [4.236, 1.003, 12.12], [7.337, 3.072, 6.091], [9.196, 7.953, 7.637], [1.437, 8.235, 7.561], [0.294, 9.163, 11.479], [4.093, 8.796, 16.086], [0.757, 8.872, 19.651], [2.612, 0.753, 22.844], [0.86, 7.152, 23.268], [5.101, 5.468, 12.128], [2.616, 10.0, 21.259], [5.548, 0.766, 17.85], [6.113, 10.007, 21.256], [9.611, 0.754, 22.842], [6.113, 7.48, 21.457], [9.764, 10.237, 19.048], [6.112, 0.757, 22.84], [8.03, 8.787, 19.639], [5.996, 7.198, 14.257], [6.112, 2.23, 21.45], [6.114, 4.803, 19.072], [7.864, 8.594, 21.74], [7.863, 4.712, 23.213], [6.112, 6.006, 22.845], [0.864, 3.339, 21.742], [4.364, 4.711, 23.216], [10.18, 0.76, 17.111], [5.207, 7.495, 12.525], [9.455, 4.568, 19.136], [6.371, 6.162, 17.197], [4.362, 3.559, 19.679], [2.824, 0.39, 17.375], [6.439, 8.61, 17.692], [0.862, 4.709, 23.213], [9.613, 7.475, 21.447], [1.062, 0.888, 19.162], [7.866, 7.154, 23.267], [7.095, 1.502, 15.802], [7.863, 3.344, 21.739], [2.612, 7.472, 21.454], [8.722, 4.771, 14.585], [4.361, 8.592, 21.744], [8.137, 7.351, 17.937], [7.863, 9.962, 23.215], [0.861, 9.959, 23.21], [7.717, 3.446, 19.581], [2.613, 2.222, 21.452], [3.813, 8.875, 12.83], [4.446, 9.0, 19.464], [4.36, 7.152, 23.272], [4.71, 7.506, 17.62], [9.614, 2.226, 21.452], [5.915, 4.346, 14.712], [7.983, 0.786, 18.868], [2.827, 4.657, 19.177], [4.362, 3.343, 21.741], [4.319, 4.217, 15.896], [8.643, 10.003, 14.333], [2.478, 9.686, 19.059], [2.612, 6.003, 22.845], [6.112, 4.758, 21.258], [4.362, 1.902, 23.268], [4.364, 9.961, 23.217], [7.464, 2.257, 17.453], [7.861, 1.904, 23.265], [9.61, 10.003, 21.257], [2.79, 0.456, 14.228], [6.369, 10.0, 19.136], [9.613, 4.752, 21.256], [0.862, 1.901, 23.271], [3.952, 2.223, 15.7], [10.017, 5.158, 16.002], [7.821, 5.96, 19.354], [9.612, 6.005, 22.839], [1.016, 7.783, 11.995], [0.863, 8.589, 21.739], [2.615, 4.751, 21.26], [2.564, 7.943, 17.973], [1.416, 1.887, 17.367], [2.608, 3.632, 17.518], [8.639, 6.849, 16.006], [4.511, 0.388, 16.164], [2.352, 2.431, 14.226], [5.86, 3.779, 12.77], [9.415, 8.916, 17.518], [9.153, 3.586, 17.342], [1.081, 6.136, 15.445], [1.113, 9.077, 15.385], [7.209, 0.768, 14.023], [1.709, 2.528, 12.383], [2.233, 7.63, 16.003], [3.25, 4.168, 14.264], [7.137, 5.864, 15.098], [5.933, 3.609, 17.466], [8.125, 6.73, 11.891], [0.866, 3.864, 19.568], [3.744, 6.192, 16.312], [9.841, 9.767, 15.741], [0.924, 2.703, 15.591]]}, "run_times": ["melt and quench of 2 cells with the learned potential PET-MAD, 64 runs (166 atoms): 2,126 to 6,181 s each on 4 vCPUs (AMD EPYC, Intel Xeon).", "r²SCAN relaxation, 127 runs (166 atoms): 137 to 1,280 s each on 16 vCPUs (AMD EPYC, Intel Xeon).", "HSE06 single point, 4 runs (166 atoms): 487 to 764 s each on 16 vCPUs (AMD EPYC, Intel Xeon)."]}